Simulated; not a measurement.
{"formula": "LaIrAuSn2", "space_group": "P4/nmm", "property": "Bader charges", "method": {"name": "r²SCAN, with Bader's analysis of the density", "program": "our DFT code", "known_error": "In our tests on over 100 crystals, our DFT code's and VASP's mean charges of an element differed by 0.01 e in the median, and by about 0.3 e at most, in perchlorates, where our DFT code's match a calculation with all the electrons."}, "notes": ["Sites are numbered by element in the order of the structure's list, and are given only where an element's atoms differ by 0.05 e or more.", "A Bader charge is not an oxidation state: in a salt it's usually smaller, and in an alloy it also counts how the atoms share the space.", "Our own script averages the atoms' charges, and gives any maximum of the density on a bond between two like atoms of a non-metal or metalloid to those atoms.", "Electrons between the atoms, as in an electride, count as an atom's unless the density has a maximum there.", "The values leave out spin–orbit coupling."], "structure": {"origin_choice": 2, "cell": {"a": 4.638, "c": 10.765}, "sites": [["La", "2c", 0.25, 0.25, 0.2547], ["Ir", "2c", 0.25, 0.25, 0.6216], ["Au", "2a", 0.75, 0.25, 0], ["Sn", "2b", 0.75, 0.25, 0.5], ["Sn", "2c", 0.25, 0.25, 0.8595]], "relaxed_in": "r²SCAN", "starting_structure": "a calculated one from the Open Quantum Materials Database"}, "values": {"mean_charges_e": {"La": 1.63, "Ir": -1.54, "Au": -0.87, "Sn": 0.39}, "charges_of_unlike_sites_e": {"Sn1": 0.46, "Sn2": 0.32}, "mean_basin_volumes_Å3": {"La": 23.2, "Ir": 26.4, "Au": 25.2, "Sn": 20.5}}, "ground_state": {"method": "r²SCAN", "program": "our DFT code", "energy_above_hull_meV_per_atom": 0, "magnetic_order": "none"}, "run_times": {"this_property": ["Our DFT code, r²SCAN single point with Bader charges (10 atoms, 384 k-points): 26 s on 4 vCPUs (AMD EPYC)."]}}